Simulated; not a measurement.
{"formula": "NaCoRuCl6", "space_group": "C2", "property": "Mössbauer parameters", "of": {"nucleus": "99Ru"}, "method": {"name": "r²SCAN", "program": "dft", "known_error": "In our tests its isomer shifts missed 11 measured ones by 0.06 mm/s on average, of a range of 1.9."}, "notes": ["The parameters are for atoms at rest. Velocities are for the γ ray of 89.4 keV. They are calculated without the U, on the structure and in the magnetic order that r²SCAN+U gave. The coupling is eQVzz, for the excited level's tabulated quadrupole moment Q of +231 mb (Stone, IAEA, INDC(NDS)-0833, 2021).", "The hyperfine field rests on the calculated magnetic order, leaves out its orbital and dipolar parts, which can be as large, and isn't given as a value. In our tests on two oxides, with parallel spins, it was 0.9 and 2.9 times the measured one.", "The isomer shift is against Ru metal, from the density at the nucleus by a straight line that is fitted to the measured shifts of 11 sites. Four of those are complex ions, which we calculated in salts of our own choice. We haven't compared this nucleus's calculated couplings with measured ones.", "The gradients are those of the magnetic state, whose order, uneven filling of the orbitals or slight distortion can give a site a gradient or an asymmetry that the structure's symmetry forbids.", "The gradient at Ru depends on how its open d shell is filled, which spin–orbit coupling, left out here, can change. In our tests on four salts of Fe with nearly degenerate d orbitals, the splittings were mostly 1.6 to 3 times too large.", "The remaining notes are on the crystal's structure and ground state.", "The crystal's structure is within 0.1 Å of space group P312.", "r²SCAN+U can choose the wrong magnetic order, or give one to a crystal that really has none.", "With a U, an order of the d orbitals can distort a crystal far more than it really does."], "caution": "The crystal's structure or ground state is in some doubt; see the notes after the results.", "structure": {"cell": {"a": 6.244, "b": 10.713, "c": 6.134, "beta": 90.52}, "sites": [["Na", "2a", 0, 0, 0], ["Co", "2b", 0, 0.6714, 0.5], ["Ru", "2b", 0, 0.334, 0.5], ["Cl", "4c", 0.1365, 0.4986, 0.7231], ["Cl", "4c", 0.1713, 0.1863, 0.7215], ["Cl", "4c", 0.1858, 0.8249, 0.7211]], "relaxed_in": "r²SCAN+U (U = 2.3 eV on Co)", "starting_structure": "a calculated one from the Alexandria database"}, "values": {"sites": {"Ru": {"isomer_shift_mm_per_s": -0.66, "quadrupole_coupling_mm_per_s": -1.62, "Vzz_1e21_V_per_m2": -20.9, "asymmetry": 0.03, "Vzz_axis": "towards a neighbouring Cl", "contact_hyperfine_field_T": null}}}, "ground_state": {"method": "r²SCAN+U", "program": "dft", "energy_above_hull_meV_per_atom": 14, "magnetic_order": "antiferromagnetic"}, "notes_on_the_results": {"notes": ["At Ru the calculation gives a contact hyperfine field of size 18.7 T.", "By Löwdin's projections, Ru's d orbitals hold 6.78 electrons, and dxy + dx²−y² − (dxz + dyz)/2 − dz² is −0.68, with z along the axis of Vzz. These counts move charge from anions to cations, so they compare only between sites with like neighbours, and to about 0.03 electron. A positive imbalance makes Vzz more positive, but uneven p orbitals, which aren't counted, often outweigh it.", "The remaining notes are on the crystal's structure and ground state.", "The crystal's relaxation began in space group P312 with 9 atoms in the primitive cell, and didn't keep that symmetry.", "The electrons with a U may settle in several states, and this is the lowest that a search found in this cell.", "The crystal has moments on Ru, which has no U, and in our tests on such compounds the gap in r²SCAN+U was typically a third of HSE06's.", "The ground state leaves out spin–orbit coupling, which is strong on Ru, and can change or remove the moments, and with them the order and any gap."]}, "run_times": {"this_property": ["r²SCAN single point (18 atoms, 24 k-points, spin-polarised): 1.7 min on 4 vCPUs (Intel Xeon).", "r²SCAN single point, 2 runs (18 atoms, 90 k-points, spin-polarised): 2.2 to 3.1 min each on 16 vCPUs (Intel Xeon).", "r²SCAN single point with electric field gradients (18 atoms, 90 k-points, spin-polarised): 77 s on 16 vCPUs (AMD EPYC).", "Together these used 1.9 vCPU-hours."]}}